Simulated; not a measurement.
{"formula": "HgCd3Se4", "space_group": "P-43m", "property": "point defect", "of": {"defect": "Li on Hg's site"}, "method": {"name": "r²SCAN+rVV10 supercell at one k-point, searched from several starting structures in PBEsol, corrected for its size, and set against HSE06's band edges", "program": "VASP 6.6.1, with our DFT code for the band edges and the permittivity, and pydefect 0.10.1 for the correction", "known_error": "Twenty-four acceptors' levels were 0.26 eV from measured ones on average, and mostly too deep; formation energies were 0.5 eV off for Schottky and Frenkel pairs, nearly all in halides, and a like calculation of neutral oxygen vacancies was 0.8 eV off."}, "notes": ["Charges from +1 to −1 were calculated, in a supercell of 48 atoms whose images lie 10.6 Å apart. There, at one mean-value k-point, away from Γ, VASP relaxed ten defect structures with PBEsol, and then, with r²SCAN+rVV10, the best at each charge that the defect held. A relaxation stops, often at its first step in the second functional, once it is predicted to gain under 4 meV more in the first or 8 meV in the second, and that gain is counted. One that runs out of steps may have up to 50 meV left. The size correction (after Kumagai and Oba) uses a static permittivity of 13.1.", "Only the nearest neighbours are listed, so longer bonds may be left out.", "The remaining notes are on the crystal's structure and ground state.", "Without spin–orbit coupling, a narrow gap in r²SCAN+rVV10 of a compound of Sb, Te, Hg or Tl can be too wide as well as too narrow.", "With spin–orbit coupling a gap in r²SCAN+rVV10 is usually too narrow, so it needn't be nearer the real one than the gap without."], "structure": {"cell": {"a": 6.112}, "sites": [["Hg", "1a", 0, 0, 0], ["Cd", "3c", 0, 0.5, 0.5], ["Se", "4e", 0.2516, 0.2516, 0.2516]], "relaxed_in": "r²SCAN+rVV10", "starting_structure": "a calculated one from the Alexandria database"}, "values": {"host_band_gap_eV": 1.07, "stable_charges": [0, -1], "transition_levels": [{"charges": "0/-1", "above_valence_band_eV": 0.05, "below_conduction_band_eV": 1.02, "kind": "shallow acceptor"}], "formation_energy_with_fermi_level_at_valence_band_top_eV": {"+1": 1.27, "0": 0.89, "-1": 0.94}, "formation_energy_with_fermi_level_in_mid_gap_eV": 0.41, "growth_for_these_energies": {"favours_the_defect": "most", "chemical_potentials_from_elements_at_0_K_eV": {"Li": -2.13, "Hg": -0.51}, "in_equilibrium_with": ["the phases into which the crystal would decompose, in its place", "elemental Se", "solid HgSe from the Materials Project", "solid Li₂Se from the Materials Project"]}}, "ground_state": {"method": "r²SCAN+rVV10", "program": "our DFT code", "energy_above_hull_meV_per_atom": 9, "magnetic_order": "none"}, "notes_on_the_results": {"notes": ["Aligned by the mean electrostatic potential, HSE06's valence-band top lies 0.26 eV below r²SCAN+rVV10's, and its conduction-band bottom 0.26 eV above r²SCAN+rVV10's, whose gap is 0.55 eV with the supercell's settings. These values leave out spin–orbit coupling, which narrows the ground state's gap by 0.11 eV. Unless it is said below, a deep level stays put while those edges move, so its depth changes by that edge's shift.", "The level (0/−1) is shallow: no deeper state of its hole was found by a search that began in PBEsol, and a hydrogen-like model with a calculated band mass of 0.6 free-electron masses binds it by roughly 0.048 eV. No positive state was found to be stable in the gap (though the crossing (+1/−1) lies only 0.17 eV inside the valence band).", "At a charge of −1, it has 4 Se at 2.54 Å, where Hg had 4 Se at 2.66 Å.", "At a charge of +1 it or the atoms near it can rearrange, but the best such structure that was found misses being stable by 0.38 eV where it comes nearest: it has 4 Se at 2.41 to 2.56 Å, where Hg had 4 Se at 2.66 Å, and lies 0.5 Å off the site, and 2 Se atoms have moved 1.0 Å off their sites, and two Se have formed a bond of 2.42 Å.", "These energies put the crystal 9 meV per atom above its competing phases of other formulas, which is within the functional's error, so it is taken as level with them, which narrows the chemical potentials' range or fixes them.", "With the Fermi level less than 0.13 eV below the conduction-band bottom its energy is below zero, so it would form until it had pushed the Fermi level back."]}, "run_times": {"this_property": ["Our DFT code, r²SCAN single point, 2 runs (8 atoms): 7 s (54 k-points) and 10 s (256 k-points) on 4 vCPUs (AMD EPYC).", "Our DFT code, r²SCAN single point with band energies, 2 runs (8 atoms, 5×5×5 k-mesh): 6 s (bands at 2 k-points) and 14 s (bands at 36 k-points) on 4 vCPUs (AMD EPYC).", "Our DFT code, HSE06 single point (8 atoms, 5×5×5 k-mesh): 26 s on 16 vCPUs (AMD EPYC).", "Our DFT code, r²SCAN single point with band energies (8 atoms, 5×5×5 k-mesh, bands at 4 k-points): 6 s on 4 vCPUs (Intel Xeon 6975P-C).", "Our DFT code, r²SCAN DFPT Γ-point phonons, permittivity and Born charges with their ground state (8 atoms, 256 k-points, further k-points of its own for the field's response): 2.3 min on 4 vCPUs (AMD EPYC 9R45).", "pydefect, finite-size charge corrections, 13 runs: 2 to 6 s each on 4 vCPUs (Intel Xeon), summing to 41 s.", "Its runs, timed or not, include those on the perfect crystal, and any on an element, but not those behind its hull of competing phases."]}}